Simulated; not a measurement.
{"formula": "K2MnF5·H2O", "space_group": "P2_1/m", "property": "magnetic ground state among collinear orders", "method": {"name": "r²SCAN+U (U = 1.7 eV on Mn)", "program": "dft", "known_error": "On oxides and halides with a U in our tests, it told rightly whether a magnet has a net moment or is an antiferromagnet in 158 of 184, missed measured ordered moments by 0.3 μB on average, and gave an order to 10 of 11 that really have none. Its competing phases and elements may have used one too. Put on one zero, their energies agreed within 0.13 meV per atom in nine of ten, but about one magnetic run in fifty ended in another state."}, "notes": ["The moments are spins alone, and a site's is that within a sphere whose radius is about 0.4 of its atom's shortest bond.", "In our tests on five chlorides and bromides, the gap in r²SCAN with a U was up to 1.5 eV too narrow. We have tested no fluoride, whose gap may be several eV too narrow."], "caution": "Some of these results are doubtful; see the notes after them.", "structure": {"cell": {"a": 5.87, "b": 8.254, "c": 6.102, "beta": 96.93}, "sites": [["K", "2e", 0.0853, 0.25, 0.5269], ["K", "2e", 0.4993, 0.25, 0.1023], ["Mn", "2a", 0, 0, 0], ["O", "2e", 0.5661, 0.25, 0.5533], ["H", "4f", 0.3663, 0.6551, 0.3691], ["F", "2e", 0.946, 0.25, 1.0171], ["F", "4f", 0.2016, 0.0112, 0.2639], ["F", "4f", 0.2436, 0.0329, 0.8394]], "relaxed_in": "r²SCAN+U (U = 1.7 eV on Mn)", "starting_structure": "a measured one from the Crystallography Open Database"}, "values": {"magnetic_order": "antiferromagnetic", "kind_of_order_is_decided_in_this_method": true, "net_moment_μB_per_formula_unit": 0.0, "site_moments_μB": {"Mn": [3.27, -3.27]}, "list_of_orders": [{"order": "spins opposed in all of the Mn–Mn pairs at 4.13 Å, none at 5.87 Å and all at 6.10 Å", "energy_meV_per_magnetic_atom": -37}, {"order": "spins opposed in all of the Mn–Mn pairs at 4.13 Å, all at 5.87 Å and all at 6.10 Å", "energy_meV_per_magnetic_atom": -37}, {"order": "the ground state's order (spins opposed in all of the Mn–Mn pairs at 4.13 Å, none at 5.87 Å and none at 6.10 Å)", "energy_meV_per_magnetic_atom": -37}, {"order": "spins opposed in all of the Mn–Mn pairs at 4.13 Å, all at 5.87 Å and none at 6.10 Å", "energy_meV_per_magnetic_atom": -37}, {"order": "parallel spins", "energy_meV_per_magnetic_atom": 0}]}, "ground_state": {"method": "r²SCAN+U", "program": "dft", "energy_above_hull_meV_per_atom": 0}, "notes_on_the_results": {"notes": ["By their coarse meshes of k-points, the list's energies can be several meV off.", "Spins are opposed in all of the Mn–Mn pairs at 4.13 Å and in none at 5.87 Å. The spins form alternating (010) layers, 4.1 Å apart. The pairs that F bridges at over 140° are Mn–F–Mn at 4.13 Å (161°), all opposed.", "This is the lowest state found from 20 collinear starts. The list's distances and energies, per Mn, are from rougher runs with fewer k-points, on one structure close to the final one. With the two compared states relaxed and with the full k-points, this state lies 35 meV per Mn below parallel spins. The list leaves out further states, from 0.0 up.", "The electrons with a U may settle in several states, and this is the lowest that a search found in this cell."]}}